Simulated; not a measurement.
{"formula": "ScHfCoRu", "space_group": "F-43m", "property": "magnetic moments under pressure", "method": {"name": "r²SCAN, from cells of slightly less and more volume with the shape and atoms relaxed, at 0 K", "program": "dft", "known_error": "In our tests of r²SCAN on three strongly magnetic metals, the net moment's fall with pressure was within 12% of the measured one in two of them, but three times too small in YFe₂, and in 29 crystals whose d ln m/d ln V was 1 or more, another meta-GGA found no magnetic order in half, and typically differed by a factor of two in the rest."}, "notes": ["The values leave out spin–orbit coupling.", "The remaining notes are on the crystal's structure and ground state.", "r²SCAN puts the magnetic metals Cr, Fe and Co too low in energy beside many of their compounds, so one that has been made can seem unstable, most of all where that element is among its competing phases.", "r²SCAN can give a metal moments that are too large, or that the real one lacks, and can choose the wrong order."], "caution": "The crystal's structure or ground state is in some doubt; see the notes after the results.", "structure": {"cell": {"a": 6.364}, "sites": [["Sc", "4a", 0, 0, 0], ["Hf", "4b", 0.5, 0.5, 0.5], ["Co", "4c", 0.25, 0.25, 0.25], ["Ru", "4d", 0.75, 0.75, 0.75]], "relaxed_in": "r²SCAN", "starting_structure": "a calculated one from the Alexandria database"}, "values": {"log_moment_slope_with_log_volume": 1.83, "hydrostatic_bulk_modulus_GPa": 156}, "ground_state": {"method": "r²SCAN", "program": "dft", "energy_above_hull_meV_per_atom": 22, "magnetic_order": "antiferromagnetic"}, "notes_on_the_results": {"notes": ["With 2% less and more volume (steps of 0.02 in ln V), and the shape and atoms relaxed, in the same magnetic order, the pressure changes by +3.25 and −2.98 GPa, which is a bulk modulus of 156 GPa.", "The integral of the spin density's size, which is 0.47 μB per atom, changes by −3.70% when squeezed and by +3.64% when stretched, so d ln m/d ln V is 1.83.", "The remaining notes are on the crystal's structure and ground state.", "In its magnetic order, a distortion strains the crystal by up to 0.2%, which is averaged out in the structure that is given."]}, "run_times": {"this_property": ["r²SCAN relaxation in a fixed cell, 5 runs (8 atoms, 640 k-points, spin-polarised, 1 step): 20 to 35 s each on 16 vCPUs (Intel Xeon), summing to 2.1 min."]}}